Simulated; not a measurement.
{"material": "amorphous Si₇₈Al₁₄B₈ oxynitride with 14% N", "nominal_atomic_percent": {"Al": 5.06, "B": 2.89, "N": 8.94, "O": 54.91, "Si": 28.2}, "how_its_cells_were_made": "The learned potential PET-MAD-S 1.6 cooled 6 melts of about 101 atoms (starting temperature 4100 to 4500 K) at 110 to 120 K/ps, with its pressure corrected to DFT's, to 45% of their starting temperature, and then to 300 K in a few ps. VASP, in r²SCAN+rVV10 without spin, then relaxed each glass's atoms and volume at 0 K. Springs kept the hot anions from pairing. So fast a quench leaves more disorder than a real glass has, and the composition may really crystallise or unmix.", "cell": "Number 4 of 6. One cell's values scatter about the glass's.", "atoms_in_the_cell": {"Al": 4, "B": 3, "N": 9, "O": 55, "Si": 29}, "structure": {"method": "A learned potential's quench, last relaxed in r²SCAN+rVV10 by our DFT code.", "cubic_cell_side_angstrom": 11.168, "positions_angstrom": {"Al": [[4.82, 3.68, 5.94], [6.79, 6.16, 10.49], [1.26, 9.99, 10.75], [0.12, 4.52, 1.25]], "B": [[6.7, 8.71, 9.16], [7.38, 8.58, 0.45], [2.72, 1.0, 10.29]], "N": [[3.49, 5.04, 0.28], [0.33, 2.43, 8.69], [4.12, 9.82, 2.65], [0.94, 2.93, 0.69], [5.47, 7.79, 2.98], [10.53, 4.45, 10.62], [3.36, 1.8, 0.08], [1.17, 6.08, 1.65], [10.33, 1.4, 6.74]], "O": [[1.35, 11.16, 7.51], [5.91, 1.08, 10.59], [6.39, 9.32, 0.96], [6.31, 9.98, 9.31], [2.15, 9.87, 1.0], [6.34, 4.12, 5.42], [11.01, 3.79, 5.74], [6.66, 6.26, 1.04], [8.79, 4.27, 4.86], [7.6, 6.4, 6.11], [1.43, 5.21, 7.04], [0.08, 7.98, 3.59], [3.82, 10.61, 6.99], [9.94, 1.9, 4.17], [1.59, 10.08, 3.54], [2.33, 0.99, 2.38], [9.13, 8.35, 7.2], [10.98, 9.08, 11.0], [2.35, 9.39, 9.18], [3.02, 3.4, 2.36], [10.57, 10.47, 4.81], [8.91, 10.64, 0.08], [7.94, 5.08, 9.88], [6.9, 10.25, 3.33], [3.94, 5.08, 6.3], [9.55, 4.09, 7.99], [8.04, 0.8, 9.15], [1.44, 0.51, 10.37], [9.87, 6.48, 8.91], [5.86, 0.95, 7.86], [3.0, 7.16, 7.79], [1.92, 7.03, 10.24], [3.12, 4.75, 8.8], [5.68, 0.04, 5.37], [10.5, 6.44, 6.28], [4.26, 2.09, 6.18], [5.05, 3.41, 9.78], [7.16, 8.0, 10.3], [4.87, 5.24, 2.73], [7.18, 9.01, 5.6], [7.28, 5.86, 3.57], [8.25, 0.27, 5.34], [0.54, 8.03, 8.05], [2.66, 7.48, 3.56], [6.69, 8.01, 8.0], [3.46, 7.54, 1.13], [9.91, 1.81, 10.75], [8.61, 8.34, 1.0], [3.44, 0.61, 9.17], [10.41, 11.01, 9.06], [1.02, 5.69, 4.38], [5.35, 3.18, 1.14], [10.53, 4.14, 2.84], [5.29, 6.04, 9.65], [10.33, 10.01, 2.25]], "Si": [[0.43, 5.38, 5.82], [1.93, 7.79, 8.83], [7.47, 5.19, 5.02], [2.44, 6.41, 0.54], [2.75, 10.72, 8.16], [9.31, 0.5, 10.08], [10.31, 7.32, 7.64], [6.12, 6.29, 2.54], [4.2, 4.25, 1.65], [4.27, 4.84, 9.93], [1.19, 6.82, 3.21], [10.55, 3.01, 7.35], [2.31, 2.27, 1.38], [6.49, 0.42, 9.23], [3.81, 8.08, 2.62], [4.88, 0.66, 6.6], [2.95, 5.56, 7.44], [2.6, 10.57, 2.36], [4.97, 2.32, 10.98], [9.47, 4.99, 9.44], [11.14, 2.86, 10.44], [7.03, 10.47, 4.93], [5.79, 9.42, 2.5], [7.65, 7.92, 6.68], [0.05, 9.63, 3.56], [9.81, 0.68, 5.26], [0.09, 0.82, 8.08], [9.78, 9.48, 0.82], [10.02, 3.5, 4.19]]}}, "density": {"method": "The volume that VASP's r²SCAN+rVV10 gave after the learned potential's quench.", "known_error": "It was 4% from the measured density (root mean square) in 45 oxide glasses and dense films.", "g_per_cm3": 2.34}, "thermal_conductivity": {"method": "Calculated by the harmonic theory of Allen and Feldman, in r²SCAN+rVV10 without spin, by our plane-wave PAW DFT code. That relaxed the cell's atoms again at its volume, to 0.003 eV/Å, and found its force constants by perturbation theory, at 500 eV and Γ. They were interpolated to 4×4×4 wavevectors, with the long-ranged forces of the Born charges. A mode's diffusivity sums its couplings to the others by the heat flux, and we gave that sum's delta function a Gaussian's standard deviation of 1.6 meV, which is four spacings of the lower half of the modes. The modes have Bose–Einstein statistics, and the structure is frozen at every temperature. Anharmonicity, the long free paths of sound waves, any electrons' heat and a film's interfaces are left out.", "known_error": "It usually reads low, and it failed its check on films. For about 55 bulk oxide glasses at room temperature, it gave a median 0.8 of the measured value, and 0.65 to 1.1 for eight in ten. About a quarter of those were measured as diffusivities, which we multiplied by our own heat capacities. For 19 oxide and nitride films the median was 0.8 too, but that range was 0.5 to 1.6, and it predicted the changes between one laboratory's films no better than assuming none. In–Zn and In–Ga–Zn oxides read 0.45 to 0.75, and no oxide of Hf or Zr could be checked. Other temperatures are nearly unchecked, and the cold values can be much lower still, as Si₃N₄'s was at 100 K.", "at_300_k_w_per_m_k": 0.927, "along_x_y_and_z_at_300_k_w_per_m_k": [0.943, 1.01, 0.827], "by_temperature_w_per_m_k": {"100 K": 0.424, "150 K": 0.616, "200 K": 0.753, "250 K": 0.852, "300 K": 0.927, "400 K": 1.03, "500 K": 1.09, "600 K": 1.14}}, "dielectric_response": {"method": "Perturbation theory in r²SCAN+rVV10 by our DFT code, on a shifted 2×2×2 mesh, with the ions' part from the harmonic modes at Γ. One soft mode can dominate that part in a cell.", "known_error": "These weren't themselves checked against measurements. In 356 oxide cells both constants were a median 2% above those of a method in VASP, whose static constant erred by about 25% against measured oxides. That one was 1.6 to 1.8 times too high for five of nine films with much La or Zr, and only 0.4 to 0.6 of the four highest measured constants, those of Nb₂O₅, SrTa₂O₆, LaLuO₃ and a bismuth borate.", "electronic_dielectric_constant": 2.38, "static_dielectric_constant": 4.47, "mean_born_charges_e": {"Al": 2.65, "B": 2.18, "N": -1.96, "O": -1.67, "Si": 3.17}}, "run_times": ["r²SCAN+rVV10 relaxation, perturbation theory with a field and Allen–Feldman sums in our DFT code (100 atoms): 426 s on 16 vCPUs (AMD EPYC)."]}